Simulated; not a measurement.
{"formula": "Sc3Ru2Ir", "space_group": "P4/mmm", "property": "plasma frequency and Fermi velocity", "method": {"name": "r²SCAN", "program": "The DFT code and BoltzTraP2 26.3.1", "known_error": "In our tests on 28 metals, its plasma frequencies missed the measured ones by 13% in the median and were mostly too high, most of all in the magnets Fe and FeSn, at 1.7 and 2.6 times the measured."}, "notes": ["BoltzTraP2 interpolated the bands from 3388 irreducible k-points. The sums over the Fermi surface are at 300 K, without spin–orbit coupling. The plasma frequency is Drude's, unscreened. All electrons are taken to have one mean free path λ, which isn't calculated. Correlations that make electrons heavier are left out."], "structure": {"cell": {"a": 3.196, "c": 9.598}, "sites": [["Sc", "1a", 0, 0, 0], ["Sc", "2g", 0, 0, 0.3301], ["Ru", "2h", 0.5, 0.5, 0.1664], ["Ir", "1d", 0.5, 0.5, 0.5]], "relaxed_in": "r²SCAN", "starting_structure": "a calculated one from the Open Quantum Materials Database"}, "values": {"plasma_frequency_eV": 6.46, "rms_fermi_velocity_1e5_m_per_s": 7.05, "resistivity_times_mean_free_path_1e-16_ohm_m2": 8.88, "lowest_plasma_frequency_eV": 6.46, "highest_plasma_frequency_eV": 6.47, "resistivity_times_mean_free_path_along_best_axis_1e-16_ohm_m2": 8.67, "resistivity_times_mean_free_path_along_worst_axis_1e-16_ohm_m2": 9.32}, "ground_state": {"method": "r²SCAN", "program": "dft", "energy_above_hull_meV_per_atom": 14, "magnetic_order": "none"}, "notes_on_the_results": {"notes": ["The plasma frequency is 6.46 eV in the ab plane and 6.47 along c, with a root mean square of 6.46. On their own k-mesh, these sums have 0.53 states per eV and atom at the Fermi level.", "The resistivity times λ is 8.67 × 10⁻¹⁶ Ω m² in the ab plane and 9.32 along c, with a harmonic mean of 8.88.", "The remaining notes are on the crystal's structure and ground state.", "The crystal lies 14 meV per atom above another structure of this formula, one built by analogy with a form of Sc₃Co₂Ir, in space group P-3m1."]}, "run_times": {"this_property": ["r²SCAN single point with band energies, 6 runs (6 atoms, 432 k-points): from 9 s (bands at 84 k-points) to 26 s (bands at 320 k-points) on 4 vCPUs (AMD EPYC), summing to 1.9 min.", "r²SCAN single point with band energies, 4 runs (6 atoms, 432 k-points): from 9 s (bands at 484 k-points) to 17 s (bands at 1,265 k-points) on 16 vCPUs (AMD EPYC), summing to 54 s.", "BoltzTraP2, band interpolation and Boltzmann transport, 4 runs (6 atoms, 7 bands): from 10 s (84 irreducible k-points) to 22 s (1,265 irreducible k-points) on 4 vCPUs (AMD EPYC), summing to 58 s.", "BoltzTraP2, band interpolation and Boltzmann transport (6 atoms, 7 bands, 3,388 irreducible k-points): 1.7 min on 32 vCPUs (AMD EPYC).", "Together these used 81 vCPU-minutes."]}}